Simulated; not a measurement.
{"formula": "MnS", "space_group": "Amm2", "property": "Bader charges", "method": {"name": "r²SCAN, with Bader's analysis of the density", "program": "our DFT code", "known_error": "In our tests on over 100 crystals, our DFT code's and VASP's mean charges of an element differed by 0.01 e in the median, and by about 0.3 e at most, in perchlorates, where our DFT code's match a calculation with all the electrons."}, "notes": ["Sites are numbered by element in the order of the structure's list, and are given only where an element's atoms differ by 0.05 e or more.", "A Bader charge is not an oxidation state: in a salt it's usually smaller, and in an alloy it also counts how the atoms share the space.", "Our own script averages the atoms' charges, and gives any maximum of the density on a bond between two like atoms of a non-metal or metalloid to those atoms.", "The remaining notes are on the crystal's structure and ground state.", "The competing phase MnS in space group F-43m has its ions in tetrahedra, and isn't the usual form, which is rock salt.", "r²SCAN can choose the wrong magnetic order, or give one to a crystal that really has none."], "caution": "The crystal's structure or ground state is in some doubt; see the notes after the results.", "values": {"mean_charges_e": {"Mn": 1.2, "S": -1.2}, "charges_of_unlike_sites_e": {"Mn1": 1.14, "Mn2": 1.22, "S1": -1.14, "S2": -1.23}, "mean_basin_volumes_Å3": {"Mn": 12.8, "S": 29.2}}, "structure": {"cell": {"a": 3.599, "b": 11.066, "c": 6.375}, "sites": [["Mn", "2a", 0, 0, 0], ["Mn", "4e", 0.5, 0.2079, 0.1141], ["S", "2b", 0.5, 0, 0.2449], ["S", "4d", 0, 0.191, 0.8377]], "relaxed_in": "r²SCAN", "starting_structure": "a calculated one from the Alexandria database"}, "ground_state": {"method": "r²SCAN", "program": "our DFT code", "energy_above_hull_meV_per_atom": 140, "magnetic_order": "antiferromagnetic"}, "notes_on_the_results": {"notes": ["The remaining notes are on the crystal's structure and ground state.", "The crystal lies 140 meV per atom above another structure of this formula, a measured one (COD 9008854) in space group F-43m.", "Another structure of this formula, a measured one (COD 9008675) in space group Fm-3m, lies 96 meV per atom below the crystal.", "In rougher runs, whose k-points may differ, another magnetic order lies only 0.7 meV per Mn above the one that is given, and has a gap in r²SCAN that is about 0.3 eV narrower.", "Without a U, the gap in r²SCAN of a compound with moments on an open d shell can be several times too narrow."]}, "run_times": {"this_property": ["Our DFT code, r²SCAN single point with Bader charges (12 atoms, 150 k-points, spin-polarised): 2.4 min on 4 vCPUs (Intel Xeon)."]}}